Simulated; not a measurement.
{"formula": "Zr4IrAu", "space_group": "F-43m", "property": "relaxed structure and formation energy", "method": {"name": "r²SCAN", "program": "our DFT code", "known_error": "On alloys and other crystals with few anions or none in our tests, it missed measured formation enthalpies by 0.05 eV per atom and volumes by 1.5% on average. Its competing phases and elements may have used any of our builds. Put on one zero, their energies agreed within 0.13 meV per atom in nine of ten, but about one magnetic run in fifty ended in another state."}, "notes": ["A learned potential took the relaxation's first steps, and DFT finished it. No distortion of lower symmetry was looked for, except any that an order of spins or orbitals brings, so the crystal may be unstable against one.", "The values with spin–orbit coupling rest on a further run, with no atom moved and the spins started along c. All the others leave it out. In our tests on six compounds, our DFT code and VASP differed by 0.01 eV per atom on average in the coupling's effect on the formation energy.", "The hull is built from a list of measured and predicted phases of these elements, in the same method. Most of those were relaxed by a learned potential and then loosely by DFT, which in a few left the potential's cell as it was.", "In our tests the cohesive energies of 22 transition metals missed by 0.4 eV per atom on average, and a compound carries its elements' errors in proportion.", "The states at the Fermi level are averaged over about 0.1 eV.", "A label such as Zr1 counts that element's sites, in the structure's order.", "The formation energy is relative to ω-Zr (lower in r²SCAN than its usual form), fcc Ir and fcc Au.", "Our list of phases has no other structure of this formula, so none was compared."], "caution": "Some of these results are doubtful; see the notes after them.", "structure": {"cell": {"a": 12.619}, "sites": [["Zr", "16e", 0.1139, 0.1139, 0.1139], ["Zr", "24f", 0.3119, 0, 0], ["Zr", "24g", 0.5649, 0.25, 0.25], ["Ir", "16e", 0.8973, 0.8973, 0.8973], ["Au", "16e", 0.3396, 0.3396, 0.3396]], "relaxed_in": "r²SCAN", "before_relaxation": {"source": "a calculated one from the Alexandria database", "space_group": "F-43m", "cell": {"a": 12.653}, "sites": [["Zr", "16e", 0.1144, 0.1144, 0.1144], ["Zr", "24f", 0.3121, 0, 0], ["Zr", "24g", 0.5651, 0.25, 0.25], ["Ir", "16e", 0.8983, 0.8983, 0.8983], ["Au", "16e", 0.3386, 0.3386, 0.3386]]}}, "values": {"formation_energy_eV_per_atom": -0.577, "energy_above_hull_meV_per_atom": 31, "cohesive_energy_eV_per_atom": 6.13, "band_gap_eV": 0.0, "states_at_fermi_level_per_eV_per_atom": 0.76, "unenhanced_sommerfeld_coefficient_mJ_per_K2_per_mol_of_atoms": 1.79, "density_g_per_cm3": 9.97, "volume_Å3_per_atom": 20.93, "magnetic_order": "ferromagnetic", "kind_of_order_is_decided_in_this_method": true, "net_moment_μB_per_formula_unit": 0.55, "formation_energy_with_spin_orbit_eV_per_atom": -0.596, "band_gap_with_spin_orbit_eV": 0.0, "states_at_fermi_level_with_spin_orbit_per_eV_per_atom": 0.75, "dimensions_of_bonding": 3, "is_polar": false, "nearest_neighbours_Å": {"Zr–Ir": 2.67, "Zr–Au": 2.88}, "neighbours": {"Zr1": "3 Ir at 2.74 Å, 3 Au at 2.97 Å and 6 Zr (3 at 3.22 and 3 at 3.31 Å) [distorted icosahedron]", "Zr2": "2 Au at 2.88 Å (166° apart), 2 Ir at 3.21 Å and 10 Zr (2 at 3.22, 4 at 3.35 and 4 at 3.36 Å)", "Zr3": "2 Ir at 2.67 Å (159° apart), 2 Au at 3.26 Å and 10 Zr (4 at 3.30, 2 at 3.31 and 4 at 3.35 Å)", "Ir": "9 Zr (3 at 2.67, 3 at 2.74 and 3 at 3.21 Å)", "Au": "9 Zr (3 at 2.88, 3 at 2.97 and 3 at 3.26 Å) and 3 Au at 3.20 Å [icosahedron]"}, "shortest_distances_of_other_pairs_Å": {"Ir–Ir": 3.67}, "lowest_mixture_of_other_formulas": [{"formula": "Zr2Au", "space_group": "I4/mmm", "share_of_atoms": 0.5, "formation_energy_eV_per_atom": -0.452, "structure_is_from": "the Materials Project"}, {"formula": "Zr2Ir", "space_group": "Pnma", "share_of_atoms": 0.5, "formation_energy_eV_per_atom": -0.765, "structure_is_from": "Alexandria"}], "energy_above_that_mixture_meV_per_atom": 31}, "notes_on_the_results": {"notes": ["DFT often gives a metal weak moments that the real one lacks, so this one's may not be real."]}, "run_times": {"relaxation_and_ground_state": ["The learned potential PET-MAD, first guess at the structure, which DFT may not use (24 atoms): 17 s on 4 vCPUs (Intel Xeon).", "Our DFT code, r²SCAN single point, 3 runs (24 atoms): from 37 s (4×4×4 k-mesh, light settings) to 92 s (4×4×4 k-mesh, spin-polarised, light settings) on 4 vCPUs (Intel Xeon), summing to 3.1 min.", "Our DFT code, r²SCAN single point, 8 runs (spin-polarised): from 29 s (24 atoms, 4×4×4 k-mesh, light settings) to 3.0 min (48 atoms, 108 k-points) on 16 vCPUs (Intel Xeon), summing to 12 min.", "Our DFT code, r²SCAN relaxation (24 atoms, 5×5×5 k-mesh, spin-polarised, 5 steps): 63 s on 16 vCPUs (Intel Xeon).", "Our DFT code, r²SCAN single point with band energies, 2 runs (24 atoms, 6×6×6 k-mesh, spin-polarised): 1.7 min (bands at 30 k-points) and 1.7 min (bands at 32 k-points) on 16 vCPUs (Intel Xeon).", "Our DFT code, r²SCAN single point with density of states (24 atoms, 4×4×4 k-mesh, 8×8×8 k-mesh for the density of states, spin-polarised): 68 s on 16 vCPUs (Intel Xeon).", "Our DFT code, r²SCAN+SOC single point with density of states (24 atoms, 4×4×4 k-mesh, 8×8×8 k-mesh for the density of states): 3.6 min on 16 vCPUs (Intel Xeon).", "Together these used 5.8 vCPU-hours."]}}